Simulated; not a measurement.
{"formula": "CoP2O7", "space_group": "P-1", "property": "magnetic moments under pressure", "method": {"name": "r²SCAN+U (U = 2.3 eV on Co), from cells of slightly less and more volume with the shape and atoms relaxed, at 0 K", "program": "dft", "known_error": "In our tests of r²SCAN on three strongly magnetic metals, the net moment's fall with pressure was within 12% of the measured one in two of them, but three times too small in YFe₂, and in 29 crystals whose d ln m/d ln V was 1 or more, another meta-GGA found no magnetic order in half, and typically differed by a factor of two in the rest."}, "notes": ["The remaining notes are on the crystal's structure and ground state.", "r²SCAN+U can choose the wrong magnetic order, or give one to a crystal that really has none."], "caution": "The crystal's structure or ground state is in some doubt; see the notes after the results.", "structure": {"cell": {"a": 5.113, "b": 6.51, "c": 8.423, "alpha": 70.75, "beta": 87.42, "gamma": 84.98}, "sites": [["Co", "2i", 0.235, 0.2101, 0.2212], ["P", "2i", 0.2157, 0.1287, 0.6539], ["P", "2i", 0.3022, 0.4424, 0.8228], ["O", "2i", 0.0371, 0.9441, 0.2519], ["O", "2i", 0.0866, 0.62, 0.8153], ["O", "2i", 0.1986, 0.1599, 0.4699], ["O", "2i", 0.2587, 0.3629, 0.6661], ["O", "2i", 0.2841, 0.2449, 0.9802], ["O", "2i", 0.4287, 0.4725, 0.2012], ["O", "2i", 0.4516, 0.9767, 0.7319]], "relaxed_in": "r²SCAN+U (U = 2.3 eV on Co)", "starting_structure": "a calculated one from the Alexandria database"}, "values": {"hydrostatic_bulk_modulus_GPa": 23.8}, "ground_state": {"method": "r²SCAN+U", "program": "dft", "energy_above_hull_meV_per_atom": 140, "magnetic_order": "ferromagnetic", "kind_of_order_is_decided_in_this_method": false}, "notes_on_the_results": {"notes": ["With 2% less and more volume (steps of 0.02 in ln V), and the shape and atoms relaxed, in the same magnetic order, the pressure changes by +0.48 and −0.48 GPa, which is a bulk modulus of 23.8 GPa. Each 1% of volume changes a by 0.39%, b by 0.49% and c by 0.10%, and the angles too.", "The integral of the spin density's size, which is 0.51 μB per atom, changes by −0.03% when squeezed and by +0.03% when stretched, so d ln m/d ln V is 0.01. The net moment doesn't change.", "The remaining notes are on the crystal's structure and ground state.", "Started from a learned potential's guess instead, DFT relaxes the crystal into another form, with space group P-1 and 12.49 Å³ per atom, which is 6 meV per atom lower.", "Another structure of this formula, one from the Materials Project in space group P-1 too but 11% smaller in volume, lies 18 meV per atom below the crystal.", "Another structure of this formula, one from the Materials Project in space group P2_1/c, lies 11 meV per atom below the crystal.", "The magnetic order is undecided, since the lowest states are too close to rank with confidence.", "The crystal comes out as a metal with its U, which suits insulators: a U favours moments, and an order of charges or orbitals that would open a gap can be missed."]}, "run_times": {"this_property": ["r²SCAN+U relaxation in a fixed cell, 11 runs (20 atoms, 350 k-points, spin-polarised): from 2.3 min (4 steps) to 12 min (7 steps) on 16 vCPUs, summing to 63 min."]}}